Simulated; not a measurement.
{"formula": "K3Pa2NpN6", "space_group": "C2/m", "property": "magnetic ordering temperature, exchange couplings and magnons", "method": {"name": "r²SCAN fit to collinear orders' energies, with a classical Monte Carlo", "program": "The DFT code and UppASD 6.0.2", "known_error": "Our tests had too few crystals with such spins to give its error."}, "notes": ["These values belong to the calculated collinear order, which may well not be the real one, and another order would have others.", "The couplings are from the energies of collinear orders, with the relaxed crystal held. 10 runs were made, in cells of up to 24 atoms. The k-meshes have 24 to 32 points.", "The Curie–Weiss temperature is much rougher than an ordering temperature, and can have the wrong sign where couplings compete.", "With the same couplings, quantum spins S would have mean-field and Curie–Weiss temperatures (S + 1)/S times as large as these classical ones.", "The remaining notes are on the crystal's structure and ground state.", "Few compounds of Pa have been made, so a missing competing phase is likelier than usual.", "A partly filled 5f shell has several states in r²SCAN, and a calculation can end in one that is up to 0.1 eV per atom above the lowest, with another gap and another ranking of the magnetic orders.", "The ground state's moments on neptunium are the spins alone, without the orbital moments that spin–orbit coupling brings. The real moments on neptunium, and their order, may be quite different, or they may vanish.", "r²SCAN puts the filled 5f levels of neptunium too high and the empty ones too low, so the real gap may be much wider than r²SCAN's.", "With spin–orbit coupling a gap in r²SCAN is usually too narrow, so it needn't be nearer the real one than the gap without.", "r²SCAN can choose the wrong magnetic order, or give one to a crystal that really has none."], "caution": "Some of these results are doubtful; see the notes after them.", "values": {"neel_temperature_K": null}, "structure": {"cell": {"a": 6.245, "b": 10.654, "c": 6.729, "beta": 108.8}, "sites": [["K", "2a", 0, 0, 0], ["K", "4g", 0, 0.3356, 0], ["Pa", "4h", 0, 0.1652, 0.5], ["Np", "2d", 0, 0.5, 0.5], ["N", "4i", 0.2142, 0, 0.6643], ["N", "8j", 0.2147, 0.3373, 0.659]], "relaxed_in": "r²SCAN", "starting_structure": "a calculated one from the Alexandria database"}, "ground_state": {"method": "r²SCAN", "program": "dft", "energy_above_hull_meV_per_atom": 12, "magnetic_order": "antiferromagnetic"}, "notes_on_the_results": {"notes": ["Because of the f moments of Np, none of the figures below is given as a value.", "They are fitted to E = −Σ J e·e over pairs of unit vectors, so a positive J favours parallel spins. There are 5 couplings, out to 8.4 Å, which take in those of longer bonds. They have as many terms as there are energies, so nothing tests the fit. The spins are Np 2.0 μB, by the orders' net moments. Spin–orbit coupling is left out, and the functional describes the f moments of Np badly, so what follows may be far from the truth.", "The chief couplings in meV, each with the first atom's number of such neighbours and how their spins lie: Np–Np −0.06 (4 at 6.17 Å, half opposed), −0.36 (2 at 6.24 Å, opposed), −0.05 (2 at 6.73 Å, opposed), 0.00 (2 at 7.56 Å, parallel), 0.00 (4 at 8.36 Å, half opposed).", "All of one atom's couplings add up to: Np +0.81 meV. In such a sum each counts as positive where it favours this order. In the model, parallel spins lie 0.93 meV per spin above this order, with the structure held.", "Cooled in UppASD, the model ends in a spiral or canted state, under 0.01 meV per spin below this order. That gain is 0.8% of the cooled state's energy. In that state the Np–Np pairs at 6.17 Å that are parallel in this order have a mean cosine of 0.00, and the Np–Np pairs at 6.17 Å that are opposed in this order have a mean cosine of −0.09.", "In a classical Monte Carlo (UppASD) the cooled state orders at 1.1 K, against 3.1 K in mean field. That state isn't the collinear order that was calculated, but is nearly level with it and has no net moment either. In one direction its order has next to no stiffness, since its layers or chains are hardly coupled or since couplings cancel, and a lone layer or chain of such spins never quite orders. So the Monte Carlo's figure is only an estimate: the temperature at which the order spreads across the finite sample that was simulated, or across one of its layers. Whether and where the real crystal orders would depend on its anisotropy and on quantum fluctuations, which are left out. The Curie–Weiss temperature is −4.1 K for these classical spins."]}, "run_times": {"this_property": ["r²SCAN single point, 8 runs (24 atoms, spin-polarised): from 36 s (32 k-points) to 76 s (24 k-points) on 16 vCPUs (Intel Xeon), summing to 6.5 min.", "r²SCAN single point, 2 runs (24 atoms, 24 k-points, spin-polarised): 2.0 to 3.0 min each on 4 vCPUs (Intel Xeon).", "UppASD, classical Heisenberg Monte Carlo temperature scan with the model's ground state (2 spins and 14 couplings per cell, supercells of some thousands of spins): 51 s on 16 vCPUs (AMD EPYC).", "Together these used 2.3 vCPU-hours."]}}